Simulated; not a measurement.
{"formula": "CoF3", "space_group": "C2/c", "property": "surface energy and band edges", "of": {"face": "(0 0 1)", "termination": "half a plane of Co, with 3 F at 1.12 Å beneath it as cut"}, "method": {"name": "r²SCAN+U (U = 2.3 eV on Co) on a slab", "program": "dft"}, "notes": ["Those differ slightly, which adds to the error of any difference between the runs, and can by itself fail a check.", "The cut leaves half of one plane on each side, and a face that ends in a whole plane can have very different values.", "The cut breaks 13.9 Co–F (1.86 to 1.96 Å) bonds per nm², for the two new faces together.", "In the slab, the orbitals that have a U started from the crystal's own filling. The free atoms were slightly shaken. The outer ions' other fillings weren't searched, and one may lie lower.", "The slab is bare and stoichiometric. A learned potential (PET-OMat) chose its cut and starting positions, from which r²SCAN+U relaxed it.", "The remaining notes are on the crystal's structure and ground state.", "In our tests on five chlorides and bromides, the gap in r²SCAN with a U was up to 1.5 eV too narrow. We have tested no fluoride, whose gap may be several eV too narrow.", "r²SCAN+U can choose the wrong magnetic order, or give one to a crystal that really has none.", "With a U, an order of the d orbitals can distort a crystal far more than it really does."], "caution": "Some of these results are doubtful; see the notes after them.", "values": {"surface_energy_J_per_m2": null, "ionisation_energy_eV": null, "electron_affinity_eV": null}, "structure": {"cell": {"a": 8.54, "b": 5.04, "c": 5.253, "beta": 121.89}, "sites": [["Co", "4c", 0.25, 0.25, 0], ["F", "4e", 0, 0.6311, 0.25], ["F", "8f", 0.1917, 0.0623, 0.243]], "relaxed_in": "r²SCAN+U (U = 2.3 eV on Co)", "starting_structure": "a measured one from the Crystallography Open Database", "slab": {"atoms": 48, "thickness_A": 13.4, "surface_cell": {"a": 5.04, "b": 8.54, "gamma": 90.0}}}, "ground_state": {"method": "r²SCAN+U", "program": "dft", "energy_above_hull_meV_per_atom": 0, "magnetic_order": "antiferromagnetic"}, "notes_on_the_results": {"notes": ["The slab, or the cell that it's set against, may not have kept the crystal's state of spins and orbitals. So its figures are unreliable, and none is given as a value.", "The remaining notes are on the crystal's structure and ground state.", "The crystal's relaxation began in space group R-3c with 8 atoms in the primitive cell, and didn't keep that symmetry."], "on_the_method": {"known_error": "None applies, since it gives no value."}}, "run_times": {"this_property": ["The learned potential PET-OMat, first guess at the structure, which DFT may not use (8 atoms): 11 s on 4 vCPUs (AMD EPYC).", "The learned potential PET-OMat, screening and relaxations of candidate slabs, 3 runs (at most 96 atoms): from 70 s (1 face) to 6.0 min (13 faces) on 16 vCPUs (Intel Xeon), summing to 8.8 min.", "r²SCAN+U relaxation in a fixed cell, 7 runs (spin-polarised): from 14 s (8 atoms, 120 k-points, 6 steps) to 7.3 min (40 atoms, 9 k-points, cell with vacuum, 14 steps) on 16 vCPUs (AMD EPYC), summing to 18 min.", "r²SCAN+U single point, 2 runs (8 atoms, spin-polarised): 12 s (120 k-points) and 14 s (140 k-points) on 4 vCPUs (AMD EPYC).", "r²SCAN+U single point, 7 runs (spin-polarised): from 12 s (16 atoms, 72 k-points) to 1.8 min (64 atoms, 12 k-points, cell with vacuum) on 16 vCPUs (AMD EPYC), summing to 5.5 min.", "r²SCAN+U single point with band energies (64 atoms, 12 k-points, bands at 29 k-points, spin-polarised, cell with vacuum): 3.4 min on 16 vCPUs (AMD EPYC).", "r²SCAN+U single point with band energies (8 atoms, 80 k-points, bands at 1 k-point, spin-polarised): 15 s on 4 vCPUs (AMD EPYC).", "HSE06 single point with band energies (8 atoms, 80 k-points, bands at 6 k-points, spin-polarised): 34 s on 16 vCPUs (AMD EPYC).", "HSE06 single point, with its SCF unconverged (40 atoms, 6 k-points, spin-polarised, cell with vacuum): 4.9 min on 16 vCPUs (AMD EPYC).", "HSE06 single point (40 atoms, 6 k-points, spin-polarised, cell with vacuum): 44 min on 16 vCPUs (AMD EPYC).", "r²SCAN+U relaxation in a fixed cell, with its SCF unconverged (24 atoms, 12 k-points, spin-polarised, cell with vacuum): 3.3 min on 16 vCPUs (AMD EPYC).", "r²SCAN+U relaxation in a fixed cell (24 atoms, 12 k-points, spin-polarised, cell with vacuum, 11 steps): 27 min on 16 vCPUs (AMD EPYC).", "Together these used 31 vCPU-hours.", "These runs were for 4 cuts of its faces together."]}}